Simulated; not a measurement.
{"formula": "KO2", "space_group": "I4/mmm", "property": "relaxed structure and ground state", "method": {"name": "PBEsol", "program": "VASP 6.6.1", "in_general": "The crystal is relaxed with density functional theory in VASP, a plane-wave PAW code, using PBEsol, a GGA functional, with spin. DFT starts from a learned potential's guess (PET-MAD or PET-OMat) where that lies near the starting structure, and from the starting structure too where the guess goes far. A few collinear magnetic orders are tried wherever a moment survives, and the relaxation keeps the starting symmetry unless such an order lowers it. All this is at 0 K, for perfectly ordered crystals, without zero-point energy, spin–orbit coupling, a Hubbard U or long-range dispersion forces. VASP gives the energies, forces and stresses, and our own optimiser moves the atoms and the cell, with the stress corrected for the finite cutoff.", "caveats": ["The ground state's runs didn't search the filling of the open d or f shell, so a state of lower energy, perhaps with a gap, may have been missed."]}, "values": {"volume_Å3_per_atom": 16.33, "density_g_per_cm3": 2.41, "formation_energy_eV_per_atom": -0.908, "band_gap_eV": 0.0, "magnetic_order": "ferromagnetic", "net_spin_moment_μB_per_formula_unit": 1.0, "largest_atomic_spin_moment_μB": 0.32}, "structure": {"cell": {"a": 3.857, "c": 6.588}, "sites": [["K", "2a", 0, 0, 0], ["O", "4e", 0, 0, 0.3987]], "relaxed_in": "PBEsol", "starting_structure": "a measured one from the Crystallography Open Database", "before_relaxation": {"space_group": "I4/mmm", "cell": {"a": 4.033, "c": 6.699}, "sites": [["K", "2a", 0, 0, 0], ["O", "4e", 0, 0, 0.4045]]}}, "measured": ["Measured at an unlisted temperature: a = 4.033 Å and c = 6.699 Å (Abrahams and Kalnajs, Acta Crystallographica 8, 503, 1955; COD 2310803). The relaxed volume is 10.1% smaller. In the measured cell, the relaxed fractional coordinates put every atom within 0.04 Å of its measured place."], "notes_on_the_results": {"notes": ["Relaxed KO₂: space group I4/mmm, 3 atoms in the primitive cell, 16.33 Å³ per atom, 2.41 g/cm³", "Neighbours: K has 10 O (2 at 2.63 and 8 at 2.81 Å). O has 1 O at 1.33 Å and 5 K (1 at 2.63 and 4 at 2.81 Å). The shortest K–K distance is 3.86 Å.", "Formation energy: −0.908 eV per atom, from bcc K (space group Im-3m) and O₂ molecules.", "Magnetism: ferromagnetic, with a net moment of 1.00 μB per formula unit (μ₀M = 0.238 T). The moments within atomic spheres, whose radii are about 0.4 of each atom's shortest bond and so grow with it, are O 0.32 μB.", "This is the lowest state found from six collinear starts. On the structure relaxed from parallel spins, rougher runs with fewer k-points give the states these energies in meV per O, by the share of O–O pairs that are opposed: parallel, 0; 1/4 at 3.36 Å and half at 3.86 Å, +12.9; half at 3.36 Å and half at 3.86 Å, +20; half at 3.36 Å and all at 3.86 Å, +40. With each relaxed and with the full k-points, the best other state of short period lies 15.2 meV per O higher. An order that turns over less often, as with two layers up and two down, or unevenly, as with one spin in four, lies closer to parallel spins, at +12.3 meV per O with the full k-points, but isn't counted as the best other state. The list leaves out further states, from +49 up.", "Band gap (PBEsol): none, so it is a metal. The density of states at the Fermi level, averaged over about 0.1 eV, is 0.72 per eV per atom. Its spin polarisation is 100%, in favour of the minority spin. It is a half-metal: the majority spin has a gap of 4.86 eV, with the Fermi level 0.62 eV above the gap's lower edge. But its O₂ or O₃ groups have unpaired electrons, which PBEsol spreads into a band. The superoxides of K, Rb and Cs are really insulators (Kováčik et al., 2012, arXiv:1206.1423), and this crystal may well be one too."]}, "run_times": {"this_calculation": ["VASP, PBEsol single point, 9 runs: from 6 s (3 atoms, 256 k-points, light settings) to 5.0 min (6 atoms, 1,152 k-points, spin-polarised) on 16 vCPUs, summing to 12 min.", "The learned potential PET-OMat, finite-difference Hessian to precondition DFT's relaxation, 4 runs: from 7 s (3 atoms) to 9 s (12 atoms) on 4 vCPUs (Intel Xeon), summing to 31 s.", "VASP, PBEsol relaxation, 4 runs (spin-polarised): from 32 s (3 atoms, 432 k-points, 3 steps) to 4.4 min (6 atoms, 240 k-points, 7 steps) on 16 vCPUs, summing to 9.2 min.", "VASP, PBEsol single point with band energies (3 atoms, 2,304 k-points, bands at 238 k-points, spin-polarised): 59 s on 16 vCPUs (AMD EPYC).", "Together these used 6.0 vCPU-hours."]}}